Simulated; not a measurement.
{"formula": "CaPdSi", "space_group": "P2_1/c", "property": "Bader charges", "method": {"name": "r²SCAN, with Bader's analysis of the density", "program": "our DFT code", "known_error": "In our tests on over 100 crystals, our DFT code's and VASP's mean charges of an element differed by 0.01 e in the median, and by about 0.3 e at most, in perchlorates, where our DFT code's match a calculation with all the electrons."}, "notes": ["A Bader charge is not an oxidation state: in a salt it's usually smaller, and in an alloy it also counts how the atoms share the space.", "Our own script averages the atoms' charges, and gives any maximum of the density on a bond between two like atoms of a non-metal or metalloid to those atoms.", "Electrons between the atoms, as in an electride, count as an atom's unless the density has a maximum there."], "caution": "The crystal's structure or ground state is in some doubt; see the notes after the results.", "structure": {"cell": {"a": 5.883, "b": 5.756, "c": 7.765, "beta": 116.55}, "sites": [["Ca", "4e", 0.2039, 0.1286, 0.3847], ["Pd", "4e", 0.3861, 0.6122, 0.312], ["Si", "4e", 0.2186, 0.619, 0.5465]], "relaxed_in": "r²SCAN", "starting_structure": "a calculated one from the Materials Project"}, "values": {"mean_charges_e": {"Ca": 1.39, "Pd": -1.1, "Si": -0.29}, "mean_basin_volumes_Å3": {"Ca": 13.6, "Pd": 24.6, "Si": 20.6}}, "ground_state": {"method": "r²SCAN", "program": "our DFT code", "energy_above_hull_meV_per_atom": 7, "magnetic_order": "none"}, "notes_on_the_results": {"notes": ["The remaining notes are on the crystal's structure and ground state.", "Learned potentials relaxed some other structures of this formula and put them higher, and DFT didn't calculate them, so one may still be lower."]}, "run_times": {"this_property": ["Our DFT code, r²SCAN single point with Bader charges (12 atoms, 392 k-points): 8 s on 16 vCPUs (AMD EPYC)."]}}